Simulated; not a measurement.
{"formula": "SrPd2Ge", "space_group": "P6_3/mmc", "property": "relaxed structure and formation energy", "method": {"name": "r²SCAN", "program": "dft", "known_error": "On alloys and other crystals with few anions or none in our tests, it missed measured formation enthalpies by 0.05 eV per atom and volumes by 1.5% on average. Its competing phases and elements may have used any of our builds. Put on one zero, their energies agreed within 0.13 meV per atom in nine of ten, but about one magnetic run in fifty ended in another state."}, "notes": ["A learned potential took the relaxation's first steps, and DFT finished it. No distortion of lower symmetry was looked for, except any that an order of spins or orbitals brings, so the crystal may be unstable against one.", "The hull is built from a list of measured and predicted phases of these elements, in the same method. Most of those were relaxed by a learned potential and then loosely by DFT, which in a few left the potential's cell as it was.", "In our tests the cohesive energies of 22 transition metals missed by 0.4 eV per atom on average, and a compound carries its elements' errors in proportion.", "The states at the Fermi level are averaged over about 0.1 eV.", "The formation energy is relative to fcc Sr (ferromagnetic in r²SCAN, unlike the real metal; the moments lower that metal by about 8 meV per Sr atom), fcc Pd (ferromagnetic in r²SCAN, unlike the real metal; the moments lower that metal by about 10 meV per Pd atom) and diamond Ge."], "structure": {"cell": {"a": 4.369, "c": 10.539}, "sites": [["Sr", "2c", "1/3", "2/3", 0.25], ["Pd", "4f", "1/3", "2/3", 0.5486], ["Ge", "2a", 0, 0, 0]], "relaxed_in": "r²SCAN", "before_relaxation": {"source": "a calculated one from the Alexandria database", "space_group": "P6_3/mmc", "cell": {"a": 4.404, "c": 10.586}, "sites": [["Sr", "2c", "1/3", "2/3", 0.25], ["Pd", "4f", "1/3", "2/3", 0.5502], ["Ge", "2a", 0, 0, 0]]}}, "values": {"formation_energy_eV_per_atom": -0.692, "energy_above_hull_meV_per_atom": 42, "cohesive_energy_eV_per_atom": 4.16, "band_gap_eV": 0.0, "states_at_fermi_level_per_eV_per_atom": 0.49, "unenhanced_sommerfeld_coefficient_mJ_per_K2_per_mol_of_atoms": 1.16, "density_g_per_cm3": 7.11, "volume_Å3_per_atom": 21.78, "magnetic_order": "none", "dimensions_of_bonding": 3, "is_polar": false, "nearest_neighbours_Å": {"Pd–Ge": 2.57, "Sr–Pd": 3.15}, "neighbours": {"Sr": "8 Pd (2 at 3.15 and 6 at 3.30 Å) and 6 Ge at 3.65 Å", "Pd": "3 Ge at 2.57 Å, 3 Pd at 2.72 Å and 4 Sr (1 at 3.15 and 3 at 3.30 Å)", "Ge": "6 Pd at 2.57 Å and 6 Sr at 3.65 Å [distorted icosahedron]"}, "lowest_mixture_of_other_formulas": [{"formula": "SrPd3Ge", "space_group": "I4_1md", "share_of_atoms": 0.625, "formation_energy_eV_per_atom": -0.696, "structure_is_by_analogy": true}, {"formula": "SrPdGe", "space_group": "P2_1/c", "share_of_atoms": 0.375, "formation_energy_eV_per_atom": -0.797, "structure_is_from": "Alexandria"}], "energy_above_that_mixture_meV_per_atom": 42}, "notes_on_the_results": {"notes": ["Another structure of this formula, one from Alexandria in space group Pnma, lies 36 meV per atom below the crystal. That structure has a formation energy of −0.728 eV per atom and 19.9 Å³ per atom, and is listed with 16 atoms in its primitive cell. On its own mesh of k-points, that structure's gap is zero in r²SCAN.", "The relaxed crystal is itself among the listed phases, one built by analogy with a form of SrNi₂Ge.", "No lower state came from starting with parallel or opposed spins."]}, "run_times": {"relaxation_and_ground_state": ["The learned potential PET-MAD, first guess at the structure, which DFT may not use (8 atoms): 9 s on 4 vCPUs (Intel Xeon).", "r²SCAN single point, 9 runs (8 atoms): from 9 s (256 k-points, light settings) to 33 s (256 k-points, spin-polarised, light settings) on 4 vCPUs (Intel Xeon), summing to 3.1 min.", "r²SCAN single point, 2 runs (16 atoms, 128 k-points, spin-polarised, light settings): 16 to 27 s each on 16 vCPUs (Intel Xeon).", "r²SCAN relaxation (8 atoms, 324 k-points, 5 steps): 26 s on 4 vCPUs (Intel Xeon).", "r²SCAN single point with band energies (8 atoms, 324 k-points, bands at 128 k-points): 33 s on 4 vCPUs (Intel Xeon).", "Together these used 28 vCPU-minutes."]}}